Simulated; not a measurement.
{"property": "migration barrier of a dopant or an impurity", "host": "La2O3", "host_structure": "hexagonal", "guest": "Mn", "defect": "interstitial Mn", "charge": 2, "unpaired_electrons": 5, "choice_of_charge": "A rough first look in r²SCAN tried the charges +3, +2, +1 and 0. This one was taken as the lowest of those over part of the gap. It needn't be the stable one at a given Fermi level.", "definition": "The highest point of the lowest path that was found on which the guest can travel without end in at least one direction, counted from the defect's lowest form (a form is a relaxed local minimum), at a fixed charge and spin. As for diffusion in equilibrium, the path needn't pass through that form, though a guest that starts there has to get out of it first. The guest may take a host atom's site while that atom stays beside it (within 3.3 Å for the lowest form, unless the path has a lower one, and about 4.7 Å on the way, or 0.3 Å more in the larger cell). It leaves out the energy to form the defect, and any trapping at others.", "method": "Plane-wave PAW DFT in our DFT code, on the host's r²SCAN lattice, with the supercell fixed and all atoms free. Forms were relaxed from many starts and joined by climbing-image elastic bands, in r²SCAN at 420 eV, in 90 sites with one mean-value k-point. The search then went on from its low forms and hops in 240 sites with the Γ point. In all it took 130 relaxations and 70 bands in r²SCAN. r²SCAN's barrier is from single points on the deciding structures, at 520 eV with one mean-value k-point. HSE06's adds to each of those the change from r²SCAN to HSE06 in the 90-site cell, where both relaxed the forms and the bands. HSE06 had no search of its own. The number of unpaired electrons was held, and a path on which it changes could be lower. A charged cell has a uniform background, and no correction, which would nearly cancel in a barrier. There is no zero-point, thermal, spin–orbit or added dispersion term.", "known_errors": "Against measured barriers of interstitials, r²SCAN missed 13 in covalent semiconductors, mostly silicon, by 0.11 eV on average (at worst 0.75 too low); 5 of H, Li and He in TiO₂, SnO₂ and In₂O₃ by 0.42 eV on average (at worst 1.15 too low); and 10 loosely measured ones, most in nitrides, by 0.43 eV on average (at worst 1.15 too low). HSE06 did about as well. None was of a halogen or in HfO₂, ZrO₂ or Al₂O₃, and a measured barrier can include trapping or be along a harder direction. The search can miss a lower form or path. A second one, with other random starts and twice the effort, moved 3 of 97 barriers by over 0.1 eV. VASP, on the same structures, came within 0.02 eV of 18 r²SCAN barriers of closed-shell defects in hosts with a gap, on average, and 0.11 at worst.", "doubts": ["Some of these results are doubtful; see the notes after them."], "migration_barrier_eV": {"r2SCAN": 0.6, "HSE06": 0.53}, "r2SCAN_barrier_is_for_travel": "within the (0 0 1) plane", "directions": {"about": "These are r²SCAN's as relaxed, and those by extent count from form A. Directions and planes are in the conventional cell, and stand for their equivalents, which together may span more dimensions than one path does. All but the lowest had a lighter search, and so are upper bounds.", "r2SCAN_barriers_by_extent_of_travel_eV": {"within the (0 0 1) plane": 0.6, "in all three dimensions": 2.09}}, "path": {"about": "Structures and energies here are r²SCAN's as relaxed, before the final single points, and energies count from form A. A letter stands for all of a form's copies by symmetry, and a hop may be taken either way. Up to five of the lowest forms are listed, with those on the path. Other atoms than those named may lie well off their sites.", "forms": {"A": {"r2SCAN_energy_eV": 0.0, "is": "Mn between the sites. Nearest to the guest are 4 O at 2.01 to 2.08 Å."}, "B": {"r2SCAN_energy_eV": 0.1, "is": "Mn between the sites. Nearest to the guest are 6 O at 2.24 to 2.29 Å."}, "C": {"r2SCAN_energy_eV": 0.1, "is": "Mn between the sites. Nearest to the guest are 4 O at 2.03 to 2.06 Å."}, "D": {"r2SCAN_energy_eV": 0.29, "is": "Mn 0.8 Å from a site of O, with a displaced O atom 1.9 Å from it. Nearest to the guest are 4 O at 1.89 to 2.02 Å."}, "E": {"r2SCAN_energy_eV": 1.18, "is": "Mn between the sites. Nearest to the guest are 4 O at 1.92 to 2.01 Å."}}, "hops": [{"hop": 1, "between": ["A", "D"], "largest_moves": "Mn by 2.8 Å and O by 1.0 Å", "r2SCAN_energies_along_it_eV": [0.0, 0.07, 0.1, 0.09, 0.08, 0.36, 0.6, 0.38, 0.29], "is_the_highest": true}], "a_sequence_of_hops_that_repeats": [1, 1], "at_the_highest_saddle": "Nearest to the guest are 3 O at 1.89 to 1.92 Å."}, "r2SCAN_as_relaxed_by_sites_in_the_supercell_eV": {"90": 0.57, "240": 0.6, "90, for the larger cell's form and saddle": 0.57}, "structures": {"about": "The cells are the host's r²SCAN ones. The atoms are those within 4.5 Å of the guest, in Å from it, as r²SCAN relaxed them. The saddle needn't lie beside the lowest form.", "space_group": "P-3m1 (164)", "conventional_cell_ang": [[3.936, 0.0, 0.0], [-1.968, 3.408, 0.0], [0.0, 0.0, 6.124]], "supercell_ang": [[15.743, 0.0, 0.0], [-7.872, 13.634, 0.0], [0.0, 0.0, 18.372]], "lowest_form": ["Mn 0.00 0.00 0.00", "O 1.43 0.65 -1.25", "O -0.15 1.56 1.25", "O 1.42 -1.29 0.79", "O -1.83 0.59 -0.79", "La -0.34 1.98 -2.13", "La 1.88 0.70 2.14", "O -0.28 -2.79 -0.91", "O -2.27 -1.64 0.91", "La 1.70 -1.74 -1.74", "La -2.36 0.60 1.74", "La -2.28 -1.69 -1.59", "La -0.33 -2.82 1.59", "O -0.41 -0.66 -3.25", "O -0.37 -0.69 3.25", "O 3.57 1.69 0.92", "O -0.32 3.94 -0.92", "La 3.57 1.74 -1.52", "La -0.28 3.96 1.52"], "highest_saddle": ["Mn 0.00 0.00 0.00", "O 0.00 0.60 1.79", "O -1.69 -0.24 -0.88", "O 1.69 -0.24 -0.88", "La 0.00 0.89 -2.53", "O 0.00 2.61 -0.87", "La -2.24 -0.46 1.85", "La 2.24 -0.46 1.85", "O 2.00 -2.58 0.87", "O -2.00 -2.58 0.87", "La 0.00 3.04 1.57", "O 0.00 -1.56 -3.18", "La 1.95 -2.62 -1.59", "La -1.95 -2.62 -1.59", "O 0.00 -1.89 3.19", "O 0.00 -3.75 -0.92", "La 0.00 -3.78 1.53", "O -3.95 0.68 0.84", "O 3.95 0.68 0.84", "O -2.04 1.95 -3.17", "O 2.04 1.95 -3.17", "La -3.90 0.73 -1.58", "La 3.90 0.73 -1.58", "O -2.23 1.97 3.07", "O 2.23 1.97 3.07"]}, "notes_on_the_results": {"doubts": ["The lowest form's or the saddle's largest moves, in the smaller cell and then in HSE06, add up to over 0.8 Å, so HSE06's value is less sure."]}, "warnings_in_any_run_including_those_set_aside": {"cutoff_below_recommended": "The cutoff of 420 eV is below the recommended 500 eV.", "changed_orbitals": "An atom's p, d or f electrons moved to other orbitals or atoms between two SCF runs.", "changed_spin": "The magnetic moment of an atom or the cell changed by 0.5 Bohr magnetons between two SCF runs.", "barrier_in_doubt": "The path is highest at an end point, so it has no barrier, to the accuracy of force_tolerance.", "neb_end_point": "The last end point has a residual force of 0.59 eV/Å, so the barrier from this end point is underestimated."}, "run_times": ["a first look at one charge, with several r²SCAN relaxations side by side, in our DFT code (91 atoms): 1,323 s on 16 vCPUs (AMD EPYC).", "a stretch of the search, which is many r²SCAN relaxations and elastic bands, in our DFT code, 6 runs (91 to 241 atoms): 1,561 to 6,675 s each on 16 vCPUs (AMD EPYC, Intel Xeon).", "r²SCAN single point, in our DFT code, 2 runs (91 atoms): 41 to 46 s each on 16 vCPUs (AMD EPYC).", "a stretch of the search, which is many r²SCAN relaxations and elastic bands, in our DFT code, 2 runs (241 atoms): 3,528 to 6,049 s each on 32 vCPUs (AMD EPYC).", "r²SCAN single point, at the higher cutoff and on the finer mesh, in our DFT code, 3 runs (241 atoms): 337 to 350 s each on 16 vCPUs (AMD EPYC).", "relaxations in r²SCAN and then in HSE06, in our DFT code, 2 runs (91 atoms): 277 to 316 s each on 16 vCPUs (AMD EPYC).", "elastic bands in r²SCAN and then in HSE06, with their ends' relaxations, in our DFT code (91 atoms): 1,970 s on 16 vCPUs (AMD EPYC).", "HSE06 single point, in our DFT code (91 atoms): 205 s on 16 vCPUs (AMD EPYC)."]}